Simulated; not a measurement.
{"formula": "LiMg(NH3)2(BH4)3", "space_group": "P6_3/m", "property": "surface energy and band edges", "of": {"face": "(1 0 -1 1)", "terminations": ["half a plane of H, with H (out of NH2) at 0.17 Å, half a plane of H at 0.52 Å, B at 0.73 Å, H at 0.84 Å, Li at 1.02 Å and B at 1.31 Å beneath it as cut", "H, with half a plane of H at 0.75 Å, NH (out of NH2) at 0.95 Å, half a plane of H at 1.22 Å and H at 1.39 Å beneath it as cut"]}, "method": {"name": "r²SCAN on a slab", "program": "dft"}, "notes": ["The cut isn't flat, but goes round some atoms.", "The slab's two sides differ, so its energy and stress are their means, and any pair of numbers is in the order of the terminations.", "The slab is bare and stoichiometric. A learned potential (PET-OMat) chose its cut.", "The remaining notes are on the crystal's structure and ground state.", "The gap in r²SCAN is typically 20 to 30% too narrow, by our tests."], "caution": "Some of these results are doubtful; see the notes after them.", "values": {"mean_surface_energy_J_per_m2": null, "ionisation_energy_eV": null, "electron_affinity_eV": null}, "structure": {"cell": {"a": 7.778, "c": 7.845}, "sites": [["Li", "2b", 0, 0, 0], ["Mg", "2c", "1/3", "2/3", 0.25], ["B", "6h", 0.0567, 0.3061, 0.25], ["N", "4f", "1/3", "2/3", 0.5205], ["H", "6h", 0.0313, 0.4496, 0.25], ["H", "6h", 0.1247, 0.7674, 0.25], ["H", "12i", 0.0221, 0.7881, 0.6216], ["H", "12i", 0.227, 0.6921, 0.5698]], "relaxed_in": "r²SCAN", "starting_structure": "a calculated one from the Open Quantum Materials Database", "slab": {"atoms": 150, "thickness_A": 15.3, "surface_cell": {"a": 7.78, "b": 11.05, "gamma": 69.4}}}, "ground_state": {"method": "r²SCAN", "program": "dft", "energy_above_hull_meV_per_atom": 0, "magnetic_order": "none"}, "notes_on_the_results": {"notes": ["As cut, the slab has an electric field inside, from a polar cut or from charge that passes between its sides, and it wasn't relaxed. Another termination of this face needn't have one. Such a field tilts a slab's levels, and makes its energy depend on its thickness. So its figures are unreliable, and none is given as a value.", "The cut breaks 3.7 Li–H (1.98 Å) and 2.5 Mg–H (2.10 to 2.13 Å) bonds per nm², for the two new faces together.", "The remaining notes are on the crystal's structure and ground state.", "The crystal's relaxation began in space group P6_3 with 50 atoms in the primitive cell, and ended within 0.03 Å of the higher symmetry of space group P6_3/m."], "on_the_method": {"known_error": "None applies, since it gives no value."}}, "run_times": {"this_property": ["The learned potential PET-OMat, first guess at the structure, which DFT may not use (50 atoms): 19 s on 4 vCPUs (AMD EPYC).", "The learned potential PET-OMat, screening and relaxations of candidate slabs, 7 runs: from 7 s (at most 128 atoms) to 19 min (at most 200 atoms, 5 faces) on 16 vCPUs (AMD EPYC), summing to 53 min.", "r²SCAN relaxation in a fixed cell, 4 runs (cell with vacuum): from 45 s (100 atoms, 9 k-points, 8 steps) to 3.4 min (300 atoms, 6 k-points, 10 steps) on 16 vCPUs (AMD EPYC), summing to 8.1 min.", "r²SCAN single point, 20 runs: from 9 s (50 atoms, 28 k-points) to 4.9 min (250 atoms, 25 k-points, cell with vacuum) on 16 vCPUs (AMD EPYC), summing to 21 min.", "r²SCAN single point, 4 runs (50 atoms): from 14 s (36 k-points) to 37 s (48 k-points) on 4 vCPUs (AMD EPYC), summing to 1.7 min.", "r²SCAN single point with band energies, 2 runs (cell with vacuum): 42 s (150 atoms, 9 k-points, bands at 16 k-points) and 3.4 min (300 atoms, 6 k-points, bands at 17 k-points) on 16 vCPUs (AMD EPYC).", "r²SCAN single point with band energies (50 atoms, 3×3×3 k-mesh, bands at 1 k-point): 11 s on 4 vCPUs (AMD EPYC).", "HSE06 single point, 2 runs: 21 s (50 atoms, 3×3×3 k-mesh) and 45 s (100 atoms, 4 k-points, cell with vacuum) on 16 vCPUs (AMD EPYC).", "Together these used 23 vCPU-hours.", "These runs were for 8 cuts of its faces together."]}}